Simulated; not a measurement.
{"material": "amorphous B₀.₆Al₀.₄O₀.₉₁N₀.₃₉ on 4H-SiC", "family": "amorphous insulators on GaN and silicon carbide", "design": {"channel": "4H-SiC", "host": "B", "guest": "Al", "share": 0.4, "nitrogen": 0.3}, "what": "one cell of amorphous B₀.₆Al₀.₄O₀.₉₁N₀.₃₉", "formula": "Al24B36N24O54", "method": "Quenched from the melt with the learned potential PET-MAD, which also gave the vibrations, and relaxed with its cell in r²SCAN (our DFT code). The gap with vibrations is from one snapshot, so its difference from the gap at rest is noisy. A gap is at Γ. It passes over one filled level for every 20 anions, and up to as many empty ones that are spread over fewer than ten atoms. The optical permittivity is from r²SCAN in VASP.", "check_against_measurements": {"summary": "Barriers for holes were compared with 18 photoemission values from three groups, mostly of simple oxides on GaN. A change of insulator within one group's values was 0.63 eV off, against 1.03 eV for predicting no change, but among the metal oxides alone it was hardly better than predicting no change. Barriers for electrons failed the same check (1.6 eV off, no better than no change), and oxynitrides, the interface's own dipole and the other properties are unchecked.", "properties": {"barrier for holes": {"bar": "missed, with an error in a change of 0.63 eV, where 0.5 was allowed and predicting no change gives 1.03", "least_change_taken_as_resolved": "0.65 eV"}}, "failed": {"barrier for electrons": "an error in a change of 1.63 eV, against a bar of 0.50 and 1.60 for predicting no change"}}, "known_limit": "Against 12 measured cases on GaN and SiC, ten of this method's conduction edges were within about 0.8 eV, as often high as low. MgO's was about 3 eV too low, and that of an oxide of Al and Ti 1.5 eV too high. So a change in the barrier for electrons between insulators was no better than predicting none.", "caveats": ["By our own rule, a cell is partly crystallised if its cations' strongest Bragg peak is over half a perfect crystal's. Glassy ones have 0.15 to 0.4 of it, and some lie between.", "The hybrid's gaps of these glasses can miss those of real films by about 2 eV either way. Silica's is 9.9 eV against a measured 8.9 (Afanas'ev and Stesmans, 2000), and MgO's barriers on GaN are 2.3 eV for holes and 0.1 for electrons, against a measured 1.2 and 2.8 (Supardan and colleagues, 2019)."], "quench_ps": 14.7, "partly_crystallised": false, "density_g_cm3": 2.268, "optical_permittivity_zz": 2.623, "gap_ev": {"r2scan": 4.472, "hse06": 5.381, "dielectric_dependent_pbe0": 7.279, "dielectric_dependent_pbe0_with_vibrations": 6.7}, "cations": {"Al": {"anions_around": 4.417, "median_bond_angstrom": 1.829}, "B": {"anions_around": 2.972, "median_bond_angstrom": 1.406}}, "largest_force_left_ev_angstrom": 0.053, "structure_from_learned_potential": {"lattice_angstrom": [[11.831, 0.0, 0.0], [0.0, 11.831, 0.0], [0.0, 0.0, 11.831]], "sites_fractional": [["Al", 0.6586, 0.8257, 0.1329], ["O", 0.8402, 0.3798, 0.9819], ["O", 0.6547, 0.3011, 0.0229], ["B", 0.7805, 0.0846, 0.4486], ["O", 0.1247, 0.7013, 0.7398], ["O", 0.2625, 0.6691, 0.528], ["N", 0.0281, 0.4419, 0.6983], ["O", 0.335, 0.244, 0.6349], ["Al", 0.7473, 0.7849, 0.3552], ["Al", 0.6207, 0.0097, 0.3238], ["O", 0.3589, 0.3869, 0.7643], ["N", 0.9992, 0.19, 0.9314], ["O", 0.5954, 0.4845, 0.073], ["O", 0.9796, 0.522, 0.8868], ["Al", 0.3358, 0.909, 0.3713], ["O", 0.8217, 0.6732, 0.2998], ["O", 0.2873, 0.27, 0.9661], ["Al", 0.7348, 0.835, 0.6167], ["B", 0.6318, 0.993, 0.5605], ["O", 0.6357, 0.5177, 0.4267], ["N", 0.4591, 0.1892, 0.8286], ["O", 0.2557, 0.554, 0.7515], ["Al", 0.2283, 0.8477, 0.9281], ["Al", 0.1726, 0.0245, 0.5102], ["B", 0.1615, 0.2583, 0.5009], ["Al", 0.4286, 0.1987, 0.9751], ["B", 0.3514, 0.6356, 0.9504], ["Al", 0.7845, 0.5968, 0.7297], ["O", 0.7166, 0.687, 0.626], ["O", 0.1011, 0.161, 0.4761], ["B", 0.972, 0.4077, 0.3106], ["O", 0.6129, 0.7549, 0.4269], ["Al", 0.1386, 0.5439, 0.3737], ["O", 0.0262, 0.7763, 0.5868], ["B", 0.0553, 0.7509, 0.2715], ["O", 0.8593, 0.8534, 0.8599], ["B", 0.9602, 0.0703, 0.9462], ["N", 0.9219, 0.3159, 0.3695], ["N", 0.6032, 0.3197, 0.7197], ["Al", 0.149, 0.2334, 0.9217], ["B", 0.1862, 0.0216, 0.7687], ["O", 0.1111, 0.6999, 0.3642], ["B", 0.8413, 0.8221, 0.9722], ["Al", 0.8504, 0.5327, 0.9663], ["B", 0.3587, 0.3543, 0.6477], ["B", 0.4358, 0.8032, 0.0427], ["N", 0.2481, 0.4422, 0.1513], ["O", 0.8135, 0.8423, 0.4796], ["O", 0.282, 0.9073, 0.2314], ["N", 0.8705, 0.5854, 0.1145], ["N", 0.9208, 0.0493, 0.8303], ["B", 0.9462, 0.6816, 0.1058], ["B", 0.2617, 0.8945, 0.1228], ["N", 0.4451, 0.0853, 0.0746], ["O", 0.7513, 0.4629, 0.6792], ["O", 0.2616, 0.2698, 0.427], ["B", 0.5112, 0.8084, 0.3957], ["N", 0.7038, 0.3451, 0.3374], ["B", 0.2142, 0.6524, 0.7962], ["B", 0.077, 0.4465, 0.5862], ["O", 0.8791, 0.072, 0.5103], ["N", 0.8241, 0.2475, 0.1293], ["O", 0.2236, 0.1126, 0.8369], ["Al", 0.949, 0.2878, 0.0487], ["B", 0.8162, 0.3764, 0.3495], ["O", 0.0836, 0.3356, 0.0866], ["O", 0.415, 0.5499, 0.2076], ["N", 0.6117, 0.9191, 0.6374], ["B", 0.9644, 0.165, 0.8075], ["O", 0.6066, 0.1349, 0.2417], ["B", 0.88, 0.9411, 0.7909], ["Al", 0.3666, 0.3938, 0.4191], ["B", 0.6103, 0.416, 0.3767], ["N", 0.466, 0.3158, 0.0811], ["B", 0.3225, 0.4861, 0.817], ["B", 0.1345, 0.4059, 0.1694], ["N", 0.4015, 0.768, 0.4087], ["O", 0.501, 0.9224, 0.3524], ["O", 0.0163, 0.0691, 0.2951], ["Al", 0.4785, 0.1909, 0.1831], ["O", 0.0422, 0.9463, 0.4509], ["O", 0.7049, 0.8984, 0.261], ["N", 0.0226, 0.8661, 0.2595], ["O", 0.9885, 0.227, 0.7178], ["O", 0.0777, 0.5281, 0.5061], ["N", 0.3559, 0.5137, 0.929], ["N", 0.0766, 0.4423, 0.2709], ["O", 0.161, 0.3068, 0.7931], ["B", 0.3169, 0.5021, 0.23], ["N", 0.9358, 0.7768, 0.0356], ["Al", 0.7344, 0.2185, 0.2501], ["Al", 0.6169, 0.6235, 0.5252], ["O", 0.0383, 0.6783, 0.1837], ["Al", 0.1531, 0.7645, 0.4988], ["B", 0.0284, 0.7025, 0.6795], ["O", 0.86, 0.9109, 0.6764], ["O", 0.9675, 0.012, 0.0404], ["B", 0.5716, 0.3752, 0.0588], ["N", 0.3483, 0.8925, 0.0271], ["O", 0.8682, 0.4807, 0.3016], ["O", 0.5011, 0.3771, 0.3637], ["O", 0.9413, 0.6288, 0.7115], ["Al", 0.0133, 0.8897, 0.1051], ["B", 0.4409, 0.9729, 0.0605], ["N", 0.3813, 0.4359, 0.5651], ["Al", 0.9274, 0.9185, 0.5412], ["O", 0.6148, 0.7001, 0.1862], ["N", 0.2658, 0.7036, 0.892], ["N", 0.4363, 0.6893, 0.0232], ["O", 0.284, 0.5015, 0.3489], ["Al", 0.3395, 0.4004, 0.0357], ["O", 0.3775, 0.1949, 0.2873], ["N", 0.1248, 0.3346, 0.5814], ["O", 0.2939, 0.0652, 0.4156], ["Al", 0.5249, 0.6034, 0.1248], ["B", 0.8456, 0.5836, 0.2325], ["O", 0.1714, 0.0346, 0.6561], ["O", 0.166, 0.9231, 0.8229], ["Al", 0.3108, 0.2288, 0.781], ["O", 0.5655, 0.5124, 0.6418], ["O", 0.5214, 0.881, 0.0849], ["B", 0.3677, 0.6889, 0.4908], ["O", 0.7656, 0.6046, 0.8723], ["O", 0.2321, 0.8878, 0.481], ["B", 0.4604, 0.5183, 0.5909], ["B", 0.0272, 0.9623, 0.3301], ["B", 0.5371, 0.2519, 0.7737], ["B", 0.9898, 0.5217, 0.7756], ["B", 0.0743, 0.3201, 0.707], ["B", 0.6455, 0.4213, 0.6832], ["Al", 0.9604, 0.1636, 0.3981], ["O", 0.4592, 0.6276, 0.5425], ["N", 0.6666, 0.0528, 0.467], ["O", 0.16, 0.8766, 0.0668], ["O", 0.808, 0.1268, 0.3436], ["B", 0.3118, 0.171, 0.3731], ["O", 0.7403, 0.8457, 0.0171], ["B", 0.7664, 0.3113, 0.046]]}, "structure_after_r2scan": {"lattice_angstrom": [[12.125, 0.064, -0.015], [0.064, 11.657, -0.234], [-0.015, -0.234, 11.593]], "sites_fractional": [["Al", 0.6517, 0.8343, 0.1357], ["O", 0.8283, 0.3741, 0.9879], ["O", 0.6566, 0.3006, 0.0742], ["B", 0.7816, 0.0868, 0.4564], ["O", 0.1165, 0.6919, 0.744], ["O", 0.2583, 0.6594, 0.51], ["N", 0.026, 0.4446, 0.7029], ["O", 0.3327, 0.2267, 0.6301], ["Al", 0.735, 0.7833, 0.3561], ["Al", 0.6133, 0.0157, 0.3378], ["O", 0.3579, 0.3841, 0.7491], ["N", 0.0068, 0.1903, 0.9301], ["O", 0.5967, 0.4939, 0.0628], ["O", 0.9616, 0.5194, 0.8918], ["Al", 0.3351, 0.9069, 0.3745], ["O", 0.814, 0.6703, 0.3058], ["O", 0.2897, 0.2816, 0.966], ["Al", 0.7339, 0.8347, 0.6198], ["B", 0.6387, 0.0041, 0.5755], ["O", 0.6279, 0.5179, 0.4183], ["N", 0.4559, 0.1928, 0.8358], ["O", 0.2599, 0.5551, 0.7344], ["Al", 0.233, 0.855, 0.9217], ["Al", 0.1672, 0.0224, 0.5106], ["B", 0.1502, 0.2539, 0.5012], ["Al", 0.4223, 0.2047, 0.9859], ["B", 0.3576, 0.6453, 0.9361], ["Al", 0.7793, 0.5958, 0.7295], ["O", 0.7092, 0.6854, 0.6279], ["O", 0.0915, 0.1539, 0.4803], ["B", 0.9849, 0.4056, 0.3159], ["O", 0.6067, 0.7565, 0.4355], ["Al", 0.1563, 0.5387, 0.3832], ["O", 0.0262, 0.7688, 0.5856], ["B", 0.0585, 0.7386, 0.2634], ["O", 0.8521, 0.8576, 0.8647], ["B", 0.971, 0.0693, 0.945], ["N", 0.9321, 0.3152, 0.3716], ["N", 0.6006, 0.3159, 0.7247], ["Al", 0.1484, 0.2518, 0.9345], ["B", 0.1864, 0.0269, 0.7713], ["O", 0.1151, 0.6919, 0.357], ["B", 0.8388, 0.8204, 0.9759], ["Al", 0.8338, 0.5288, 0.9678], ["B", 0.3625, 0.337, 0.6322], ["B", 0.4375, 0.8173, 0.0361], ["N", 0.2432, 0.4556, 0.1398], ["O", 0.8071, 0.84, 0.4802], ["O", 0.285, 0.9002, 0.2318], ["N", 0.8632, 0.5839, 0.1156], ["N", 0.9262, 0.0475, 0.829], ["B", 0.9417, 0.6752, 0.1017], ["B", 0.2638, 0.8925, 0.1211], ["N", 0.4363, 0.1022, 0.0986], ["O", 0.7438, 0.4587, 0.6779], ["O", 0.2374, 0.2674, 0.4217], ["B", 0.5073, 0.8095, 0.4033], ["N", 0.7206, 0.3488, 0.333], ["B", 0.2161, 0.6539, 0.7849], ["B", 0.0777, 0.4463, 0.5911], ["O", 0.8796, 0.0672, 0.515], ["N", 0.8356, 0.235, 0.1302], ["O", 0.228, 0.1155, 0.8434], ["Al", 0.9479, 0.2883, 0.0451], ["B", 0.8304, 0.3784, 0.3485], ["O", 0.0853, 0.3387, 0.0764], ["O", 0.4106, 0.5548, 0.1884], ["N", 0.6211, 0.9294, 0.6519], ["B", 0.9697, 0.1632, 0.806], ["O", 0.6079, 0.1387, 0.2525], ["B", 0.88, 0.9395, 0.7929], ["Al", 0.386, 0.3721, 0.3899], ["B", 0.6231, 0.4154, 0.3589], ["N", 0.4656, 0.3305, 0.0833], ["B", 0.3254, 0.4884, 0.8015], ["B", 0.1371, 0.4113, 0.1644], ["N", 0.4017, 0.7654, 0.4103], ["O", 0.4969, 0.9267, 0.3669], ["O", 0.0113, 0.0594, 0.2962], ["Al", 0.4888, 0.2199, 0.2038], ["O", 0.041, 0.9342, 0.452], ["O", 0.6959, 0.9034, 0.27], ["N", 0.0279, 0.8557, 0.2533], ["O", 0.9907, 0.2263, 0.717], ["O", 0.0815, 0.5261, 0.5096], ["N", 0.361, 0.5211, 0.915], ["N", 0.0869, 0.4376, 0.2742], ["O", 0.1596, 0.3117, 0.7985], ["B", 0.317, 0.5072, 0.221], ["N", 0.9341, 0.7703, 0.0313], ["Al", 0.7394, 0.2119, 0.2479], ["Al", 0.6093, 0.6214, 0.5266], ["O", 0.0367, 0.6638, 0.1738], ["Al", 0.1499, 0.7637, 0.4941], ["B", 0.024, 0.6969, 0.6789], ["O", 0.861, 0.9037, 0.6774], ["O", 0.9847, 0.0092, 0.0375], ["B", 0.572, 0.3834, 0.0702], ["N", 0.3491, 0.9067, 0.0258], ["O", 0.8814, 0.4823, 0.3056], ["O", 0.5213, 0.368, 0.3225], ["O", 0.9338, 0.6311, 0.7143], ["Al", 0.0204, 0.8816, 0.0974], ["B", 0.4368, 0.9888, 0.0718], ["N", 0.3991, 0.4073, 0.5437], ["Al", 0.9236, 0.9135, 0.5393], ["O", 0.606, 0.71, 0.1903], ["N", 0.2745, 0.7118, 0.8764], ["N", 0.4399, 0.7015, 0.0125], ["O", 0.2991, 0.4921, 0.3421], ["Al", 0.345, 0.4175, 0.0292], ["O", 0.3842, 0.2215, 0.3172], ["N", 0.1237, 0.3328, 0.5874], ["O", 0.2867, 0.0649, 0.408], ["Al", 0.5221, 0.6136, 0.1163], ["B", 0.8465, 0.5816, 0.2366], ["O", 0.1705, 0.0402, 0.6578], ["O", 0.1625, 0.9271, 0.8216], ["Al", 0.3077, 0.2315, 0.7833], ["O", 0.5611, 0.506, 0.6383], ["O", 0.5197, 0.8957, 0.0856], ["B", 0.3646, 0.6795, 0.482], ["O", 0.7551, 0.6062, 0.8741], ["O", 0.2319, 0.8859, 0.4826], ["B", 0.4624, 0.502, 0.5782], ["B", 0.0263, 0.9522, 0.3288], ["B", 0.5335, 0.2523, 0.781], ["B", 0.9804, 0.5238, 0.78], ["B", 0.0733, 0.3214, 0.7104], ["B", 0.6406, 0.4171, 0.6848], ["Al", 0.9574, 0.159, 0.4008], ["O", 0.4518, 0.6145, 0.5355], ["N", 0.6693, 0.0631, 0.48], ["O", 0.1661, 0.8662, 0.0634], ["O", 0.8086, 0.1286, 0.3508], ["B", 0.3006, 0.1751, 0.3795], ["O", 0.7416, 0.8445, 0.0268], ["B", 0.7688, 0.3057, 0.0626]]}, "run_times": ["r²SCAN and HSE06 on the channel's crystal in our DFT code (8 atoms): 8 s on 16 vCPUs (Intel Xeon).", "melt, quench and vibrations of the glass with PET-MAD, 6 runs (138 atoms): 3,059 to 3,346 s each on 4 vCPUs (AMD EPYC).", "r²SCAN relaxation of the glass in our DFT code, 6 runs (138 atoms): 122 to 780 s each on 16 vCPUs (AMD EPYC, Intel Xeon).", "levels of the glass in our DFT code, once with HSE06 and twice with dielectric-dependent PBE0, 6 runs (138 atoms): 186 to 564 s each on 16 vCPUs (AMD EPYC, Intel Xeon).", "melt and quench of the insulator on the channel with PET-MAD, 10 runs (305 atoms): 953 to 2,760 s each on 16 vCPUs (AMD EPYC, Intel Xeon).", "r²SCAN relaxation of the stack in our DFT code, 10 runs (401 atoms): 177 to 413 s each on 16 vCPUs (AMD EPYC, Intel Xeon)."]}